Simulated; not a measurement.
{"formula": "Zr3FeIr2", "space_group": "Cmmm", "property": "orbital make-up of the electronic states", "method": {"name": "r²SCAN, with Löwdin's projections of the states", "program": "our DFT code", "known_error": "In our tests on 61 crystals, our DFT code and VASP agreed within 0.05 eV on a centre and 1 point on a share nine times in ten, but another choice of orbitals often changes a share by 10 to 60% of itself, and typically moves a centre by 0.1 eV, or by 0.3 for an early metal's d and 0.7 for a metal's p."}, "notes": ["Our DFT code projects the states on free atoms' orbitals, made orthogonal by Löwdin's method, and our own script averages over energy, so counts and shares are approximate.", "A shell's centre is the mean energy of the middle 80% of its filled states, over all its element's atoms, and its marks are the means around their 10% and 90% points. Its count includes its share of the bonds, so a formally empty shell has one too.", "Energies are from the Fermi level, and states are counted down to −12 eV, or −17 for Zr 4d. A shell may have gaps between its marks, so its centre is a mean and needn't be a level. Weight in a distant band can pull a mark far out, and the centre too.", "Densities of states are of both spins, and are converged to about 5%, except beside narrow peaks and in dips. Those at the Fermi level are averaged over about 0.1 eV, so beside a steep edge they take in its tail.", "The rest of the states lies in shells that aren't named, such as most elements' outer s, or in no orbital, as between the atoms. Most metals' empty p shells aren't projected on, so their neighbours' counts and shares take in part of that weight.", "These states are calculated without spin–orbit coupling, which would split Ir 5d.", "The remaining notes are on the crystal's structure and ground state.", "r²SCAN puts the magnetic metals Cr, Fe and Co too low in energy beside many of their compounds, so one that has been made can seem unstable, most of all where that element is among its competing phases.", "r²SCAN can give a metal moments that are too large, or that the real one lacks, and can choose the wrong order."], "caution": "The crystal's structure or ground state is in some doubt; see the notes after the results.", "values": {"filled_shells": {"Zr 4d": {"electrons_per_atom": 3.0, "centre_eV": -2.95, "lower_mark_eV": -5.1, "upper_mark_eV": -0.7}, "Fe 3d": {"electrons_per_atom": 6.9, "centre_eV": -1.83, "lower_mark_eV": -3.4, "upper_mark_eV": -0.6}, "Ir 5d": {"electrons_per_atom": 8.0, "centre_eV": -3.5, "lower_mark_eV": -4.8, "upper_mark_eV": -1.7}}, "states_at_the_fermi_level_per_eV_per_atom": 0.65, "mean_states_per_eV_per_atom_in_ranges_from_the_fermi_level": {"−1.5 to 0 eV": 0.75, "−0.3 to 0 eV": 0.56, "0 to 0.3 eV": 0.63, "0 to 1.5 eV": 0.97}, "shares_at_the_fermi_level_percent": {"Zr 4d": 42, "Ir 5d": 31, "Fe 3d": 12, "the rest": 16}, "states_at_the_fermi_level_per_eV_per_atom_of_its_element": {"Zr 4d": 0.54, "Fe 3d": 0.47, "Ir 5d": 0.59}}, "structure": {"cell": {"a": 4.619, "b": 13.871, "c": 6.531}, "sites": [["Zr", "4k", 0, 0, 0.247], ["Zr", "8n", 0, 0.331, 0.2445], ["Fe", "4i", 0, 0.1649, 0], ["Ir", "2b", 0.5, 0, 0], ["Ir", "2c", 0.5, 0, 0.5], ["Ir", "4j", 0, 0.1646, 0.5]], "relaxed_in": "r²SCAN", "starting_structure": "a calculated one from the Alexandria database"}, "ground_state": {"method": "r²SCAN", "program": "our DFT code", "energy_above_hull_meV_per_atom": 78, "magnetic_order": "ferromagnetic", "kind_of_order_is_decided_in_this_method": false}, "notes_on_the_results": {"notes": ["Within 1.5 eV of the Fermi level the density of states, per eV and atom and averaged over about 0.1 eV, is highest (1.37) at +1.25 eV. Within 1.5 eV of the Fermi level it is lowest (0.52) at −0.25 eV.", "The remaining notes are on the crystal's structure and ground state.", "The magnetic order is undecided, since the lowest states are too close to rank with confidence."]}, "run_times": {"this_property": ["Our DFT code, r²SCAN single point with density of states, 2 runs (12 atoms, 2,250-point k-mesh for the density of states, spin-polarised): 79 s (384 k-points) and 2.3 min (1,152 k-points) on 16 vCPUs (AMD EPYC)."]}}